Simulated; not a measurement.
{"formula": "NaIn(TeO3)2", "space_group": "Pbca", "property": "the gap in a hybrid whose share of exact exchange follows the crystal's screening", "method": {"name": "a dielectric-dependent hybrid, starting from the crystal as relaxed in r²SCAN", "program": "dft", "run_in": "DD-r²SCANH with spin–orbit coupling", "in_general": "DD-r²SCANH is r²SCAN with a share 1/ε∞ of exact exchange at every range. Elements beyond Ni bring spin–orbit coupling, except beside some lanthanides. Zero-point motion, narrowing wide gaps by up to 1 eV, is omitted. Allowing for both, over 39 solids (Riemelmoser et al., 2026, Nat. Commun. 17, 8323) its mean error was 0.1 eV for gaps under 4.5 eV and 0.4 above. HSE06 rivals it only below 2 eV. The DFT code gives the permittivity and the levels, and our own scripts find the band edges among them.", "caveats": ["This hybrid has no fitted number, but its authors chose r²SCAN as its base by agreement with measured band gaps, and this crystal may have been among those compared."]}, "notes": ["The DFT code calculated the crystal as relaxed in r²SCAN, with no atom moved, in the dielectric-dependent hybrid DD-r²SCANH, which here is r²SCAN with 25.8% exact exchange at every range."], "values": {"band_gap_by_DD-r²SCANH_in_eV": 5.35, "excess_of_the_least_direct_gap_over_the_band_gap_by_DD-r²SCANH_in_eV": 0, "electronic_permittivity_by_r²SCAN": 3.88}, "structure": {"cell": {"a": 8.314, "b": 13.644, "c": 10.667}, "sites": [["Na", "8c", 0.1072, 0.1423, 0.2675], ["In", "8c", 0.2055, 0.0136, 0.0031], ["Te", "8c", 0.0305, 0.0813, 0.7183], ["Te", "8c", 0.1529, 0.745, 0.0176], ["O", "8c", 0.001, 0.5134, 0.6269], ["O", "8c", 0.0989, 0.7329, 0.6837], ["O", "8c", 0.1047, 0.5325, 0.1338], ["O", "8c", 0.1594, 0.1683, 0.0463], ["O", "8c", 0.1839, 0.5555, 0.8304], ["O", "8c", 0.236, 0.1385, 0.4757]], "relaxed_in": "r²SCAN", "starting_structure": "a measured one from the Crystallography Open Database"}, "notes_on_the_results": {"notes": ["That share is the inverse of the electronic permittivity, which by perturbation theory in r²SCAN is 3.88, the mean of the principal values 3.82, 3.83 and 3.97.", "Band gap in DD-r²SCANH, with spin–orbit coupling: 5.35 eV, direct, at Γ. Without the coupling the band gap is 5.39 eV."]}, "run_times": {"this_calculation": ["r²SCAN DFPT permittivity and Born charges with their ground state (80 atoms, 12 k-points, further k-points of its own for the field's response): 77 s on 16 vCPUs (AMD EPYC).", "r²SCAN-based global hybrid single point with band energies (80 atoms, 4 k-points, bands at 6 k-points): 8.1 min on 32 vCPUs (AMD EPYC).", "r²SCAN+SOC single point with band energies (80 atoms, 8 k-points, with a search for the band edges over many further k-points): 2.9 min on 16 vCPUs (Intel Xeon).", "r²SCAN-based global hybrid+SOC single point (80 atoms, 4 k-points): 41 min on 32 vCPUs (AMD EPYC).", "Together these used 28 vCPU-hours."]}}